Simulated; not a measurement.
{"formula": "C15H13ClN2O2", "space_group": "Cc", "property": "orbital make-up of the electronic states", "method": {"name": "r²SCAN+rVV10, with Löwdin's projections of the states", "program": "our DFT code", "known_error": "In our tests on 61 crystals, our DFT code and VASP agreed within 0.05 eV on a centre and 1 point on a share nine times in ten, but another choice of orbitals often changes a share by 10 to 60% of itself, and typically moves a centre by 0.1 eV, or by 0.3 for an early metal's d and 0.7 for a metal's p."}, "notes": ["Our DFT code projects the states on free atoms' orbitals, made orthogonal by Löwdin's method, and our own script averages over energy, so counts and shares are approximate.", "A shell's centre is the mean energy of the middle 80% of its filled states, over all its element's atoms, and its marks are the means around their 10% and 90% points. Its count includes its share of the bonds, so a formally empty shell has one too.", "Energies are from the valence-band top, and states are counted down to −12 eV. A shell may have gaps between its marks, so its centre is a mean and needn't be a level. Weight in a distant band can pull a mark far out, and the centre too.", "The shares of the highest filled and the lowest empty state are means over any states that are degenerate with them. Those within 0.3 eV can differ, since a flatter band nearby can outweigh that state.", "The rest of the states lies in shells that aren't named, such as most elements' outer s, or in no orbital, as between the atoms.", "The remaining notes are on the crystal's structure and ground state.", "In a crystal of molecules, the gap in r²SCAN+rVV10 was typically 35 to 45% narrower than by G₀W₀ in our tests."], "caution": "Some of these results are doubtful; see the notes after them.", "structure": {"cell": {"a": 6.762, "b": 26.747, "c": 7.6, "beta": 110.37}, "sites": [["C", "4a", 0, 0.0301, 0], ["C", "4a", -0.0025, 0.4091, 0.5025], ["C", "4a", 0.0145, 0.322, 0.6195], ["C", "4a", 0.024, 0.1602, 0.2132], ["C", "4a", 0.0301, 0.1083, 0.1941], ["C", "4a", 0.4069, 0.1245, 0.6384], ["C", "4a", 0.4136, 0.3006, 0.2117], ["C", "4a", 0.4215, 0.0734, 0.6767], ["C", "4a", 0.4345, 0.1583, 0.7823], ["C", "4a", 0.4512, 0.3837, 0.3627], ["C", "4a", 0.4544, 0.3311, 0.3809], ["C", "4a", 0.4659, 0.0566, 0.8588], ["C", "4a", 0.4807, 0.1424, 0.9683], ["C", "4a", 0.489, 0.3099, 0.5573], ["C", "4a", 0.4951, 0.4144, 0.5217], ["H", "4a", 0.011, 0.0108, 0.1293], ["H", "4a", 0.0416, 0.1768, 0.3479], ["H", "4a", 0.0581, 0.0847, 0.3166], ["H", "4a", 0.1019, 0.2577, 0.8609], ["H", "4a", 0.0931, 0.3348, 0.7629], ["H", "4a", 0.1352, 0.0191, 0.9611], ["H", "4a", 0.3597, 0.4831, 0.3873], ["H", "4a", 0.3576, 0.3795, 0.1002], ["H", "4a", 0.3784, 0.1376, 0.497], ["H", "4a", 0.4014, 0.0466, 0.5651], ["H", "4a", 0.4259, 0.1982, 0.7559], ["H", "4a", 0.4801, 0.017, 0.8904], ["H", "4a", 0.4821, 0.2696, 0.5705], ["O", "4a", 0.3098, 0.3168, 0.0522], ["O", "4a", 0.4096, 0.4061, 0.1954], ["N", "4a", 0.4503, 0.2233, 0.0832], ["N", "4a", 0.4932, 0.2535, 0.2359], ["Cl", "4a", 0.0604, 0.4318, 0.7301]], "relaxed_in": "r²SCAN+rVV10", "starting_structure": "a measured one from the Crystallography Open Database"}, "values": {"filled_shells": {"C 2p": {"electrons_per_atom": 2.7, "centre_eV": -5.12, "lower_mark_eV": -9.4, "upper_mark_eV": -1.3}, "H 1s": {"electrons_per_atom": 0.6, "centre_eV": -6.05, "lower_mark_eV": -10.1, "upper_mark_eV": -3.3}, "O 2p": {"electrons_per_atom": 4.7, "centre_eV": -4.43, "lower_mark_eV": -8.6, "upper_mark_eV": -1.3}, "N 2p": {"electrons_per_atom": 3.3, "centre_eV": -5.46, "lower_mark_eV": -10.5, "upper_mark_eV": -1.1}, "Cl 3p": {"electrons_per_atom": 5.1, "centre_eV": -3.81, "lower_mark_eV": -7.0, "upper_mark_eV": -1.9}}, "shares_within_0.3_eV_of_the_valence_band_top_percent": {"C 2p": 64, "O 2p": 17, "N 2p": 15, "H 1s": 2, "Cl 3p": 1, "the rest": 1}, "shares_within_0.3_eV_of_the_conduction_band_bottom_percent": {"C 2p": 73, "N 2p": 15, "O 2p": 7, "H 1s": 1, "Cl 3p": 1, "the rest": 4}, "shares_of_the_highest_filled_state_percent": {"C 2p": 64, "O 2p": 16, "N 2p": 16, "Cl 3p": 2, "H 1s": 1, "the rest": 1}, "shares_of_the_lowest_empty_state_percent": {"C 2p": 72, "N 2p": 14, "O 2p": 8, "H 1s": 1, "Cl 3p": 1, "the rest": 4}}, "ground_state": {"method": "r²SCAN+rVV10", "program": "our DFT code", "energy_above_hull_meV_per_atom": 256, "magnetic_order": "none"}, "notes_on_the_results": {"notes": ["What a shell has below the lowest energy that is counted, as in the 2s bands of N, O and F, is left out, so its count can be short. That limit may run through a band here, so the marks and centres of H 1s and N 2p may depend on it.", "The remaining notes are on the crystal's structure and ground state.", "Its volume ends 7% smaller than in the measured structure from which it began. The calculation leaves out thermal and zero-point expansion."]}, "run_times": {"this_property": ["Our DFT code, r²SCAN+rVV10 single point with density of states (66 atoms, 4×4×4 k-mesh, 648-point k-mesh for the density of states): 8.9 min on 16 vCPUs (Intel Xeon)."]}}